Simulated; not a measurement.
{"formula": "Na3B6O10Cl", "space_group": "P2_12_12_1", "property": "refractive index and optical absorption", "method": {"name": "r²SCAN by independent particles, moved to HSE06's gap, without excitons, local fields, phonons or spin–orbit coupling", "program": "dft", "known_error": "In our tests on 54 crystals with direct gaps over 1.2 eV, it missed the refractive index measured below the gap by 3% on average, while Abbe numbers were about a quarter too high, and absorption near the edge was often only half the measured."}, "notes": ["The onsets share the error of HSE06's gap. In our tests on 19 crystals other than halides to which it gave over 6 eV, HSE06 missed the measured gap, mostly an edge of absorption, by 0.65 eV on average, and was usually too narrow.", "The remaining notes are on the crystal's structure and ground state.", "The gap in r²SCAN is typically 20 to 30% too narrow, by our tests."], "values": {"refractive_index_at_long_wavelengths": 1.54, "electronic_permittivity": 2.36, "refractive_index_at_589_nm": 1.55, "refractive_index_at_589_nm_by_polarisation": {"along a": 1.53, "along b": 1.56, "along c": 1.55}, "birefringence_at_long_wavelengths": 0.036, "birefringence_at_589_nm": 0.037, "abbe_number": 71, "onset_of_direct_absorption_at_1_per_μm_eV": 6.91, "onset_above_band_gap_eV": 0.14, "onset_of_direct_absorption_at_10_per_μm_eV": 8.05, "direct_absorption_at_589_nm_per_μm": 0, "efficiency_of_an_ideal_solar_cell_0.5_μm_thick_by_direct_absorption_percent": 0.0}, "structure": {"cell": {"a": 7.454, "b": 9.893, "c": 12.788}, "sites": [["Na", "4a", 0.028, 0.2388, 0.2535], ["Na", "4a", 0.0556, 0.2081, 0.7577], ["Na", "4a", 0.0907, 0.9919, 0.0638], ["B", "4a", 0.0137, 0.7281, 0.9744], ["B", "4a", 0.0271, 0.265, 0.9794], ["B", "4a", 0.1203, 0.4973, 0.9325], ["B", "4a", 0.2407, 0.6306, 0.5893], ["B", "4a", 0.2538, 0.3684, 0.5907], ["B", "4a", 0.2555, 0.5, 0.7568], ["O", "4a", -0.0032, 0.1138, 0.5845], ["O", "4a", 0.0201, 0.3735, 0.9145], ["O", "4a", 0.0648, 0.6497, 0.5435], ["O", "4a", 0.0749, 0.3432, 0.5522], ["O", "4a", 0.1205, 0.7374, 0.0617], ["O", "4a", 0.1356, 0.2598, 0.066], ["O", "4a", 0.1843, 0.4991, 0.0449], ["O", "4a", 0.23, 0.6186, 0.7033], ["O", "4a", 0.2242, 0.4961, 0.363], ["O", "4a", 0.2425, 0.6213, 0.2052], ["Cl", "4a", 0.1745, 0.9793, 0.2766]], "relaxed_in": "r²SCAN", "starting_structure": "a measured one from the Crystallography Open Database"}, "ground_state": {"method": "r²SCAN", "program": "dft", "energy_above_hull_meV_per_atom": 0, "magnetic_order": "none"}, "notes_on_the_results": {"notes": ["Every transition is moved up by 0.87 eV, which makes the least direct gap 6.77 eV, as in HSE06. That is also its band gap.", "The transition across r²SCAN's least direct gap, at Γ, is weak: its Kane energy 2|p|²/m is 0.92 eV, as a mean over polarisations (1.5 along a, 0.07 along b and 1.2 along c). That is summed over the 4 transitions within about 0.03 eV of the lowest. The first transition at that point whose mean Kane energy is 1 eV or more lies 1.54 eV higher.", "Some polarisation reaches 1 per μm at 6.84 eV, and at 7.13 eV all of them do, a spread of 0.29 eV. By axis, it is first reached at 6.84 eV along a, 7.13 eV along b and 6.86 eV along c.", "Up to 14 eV, the mean ε₂, smoothed by 0.1 eV, has a peak of 2.4 at 11.8 eV."]}, "run_times": {"this_property": ["HSE06 single point with band energies (80 atoms, 8 k-points, bands at 4 k-points): 49 s on 32 vCPUs (Intel Xeon).", "r²SCAN single point with independent-particle optics (80 atoms, 24 k-points, 451 bands, k·p interpolation between the k-points): 2.3 min on 16 vCPUs (Intel Xeon).", "r²SCAN single point with independent-particle optics (80 atoms, 24 k-points, 1 k-point for the optics, 150 empty bands): 88 s on 16 vCPUs (Intel Xeon).", "Together these used 87 vCPU-minutes."]}}